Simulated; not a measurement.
{"material": "ZrO2 with Y on 18.8% of the cation sites and compensating vacancies on 4.69% of the O sites, stress-free", "series": ["Fluorite oxides with 6 Y on cation sites and 3 anion vacancies, in a cell of 32 formula units, stress-free: the host changes", "ZrO2 with 6 X on cation sites and 3 anion vacancies, in a cell of 32 formula units, stress-free: the element X changes", "ZrO2 with 2n Y on cation sites and n anion vacancies, in a cell of 32 formula units, stress-free: the number n changes"], "method": "Plane-wave PAW DFT in our DFT code, with static nuclei, in a neutral periodic cell of 32 formula units, Zr26Y6O61. Structures were searched with the learned potential PET-MAD, which also proposed the steps, and relaxed on r²SCAN+rVV10's forces at the k-point (¼, ¼, ¼). Values in r²SCAN, PBEsol and LDA are each relaxed again in that functional, on its own lattice, and HSE06's are single points on the r²SCAN+rVV10 structures. Energies, gaps and charges are taken on four k-points that include Γ, after a search for lower electronic states, which also tries spin in the main method, and in the others if the gap is narrow. A gap is between the last filled and the first empty level there, a defect's included. The smooth cutoff is centred at 570 eV, or 510 eV in HSE06. The cell's edges are free and its angles held. The polar phase's long axis is a, its polar and spacer layers alternate along b, and its polar axis is c. Space groups are those of the pure oxides. The starting state was tested for a plateau by relaxing its atoms further, towards 0.001 eV/Å, and then its cell if they moved, and any fall of over 0.5 meV per formula unit was kept. The reversed states and any minimum on a route weren't tested so. The cations are in one fixed quasi-random arrangement. Coordinations are Hoppe's effective ones, with their weighted bond lengths. The dopants' and vacancies' sites aren't searched again in the reversed state, so it can differ in energy. Uniform reversal is a climbing elastic band on which the rows of anions along c are held in step, as is the ions' net shift along a and b. The atoms are otherwise free. A barrier is its top over the starting state. That top wasn't tested for a second unstable direction, so a lower way may lie beside it. The polarisation is half the charge that a reversal moves along c, by Berry phases. Those phases, and the images' and the reversed state's energies, are at (¼, ¼, ¼). The steepest slope is the field along c at which the band's own path would run downhill throughout. Nothing is relaxed in a field, so it only estimates the intrinsic coercive field. Real films switch by nuclei and moving walls, at lower fields.", "known_errors": ["The checks against measurements give mean differences, for r²SCAN+rVV10 unless another method is named. Our marks were set beforehand. A value's is in brackets, and changes between compositions or stresses have to be within 50% of their size, with 80% going the right way.", "The polarisation by the tetragonal route, against spontaneous ones inferred from Y-doped HfO2 films: 12% off on 3 values (mark 20%). This met our marks.", "That polarisation, against √3 times the remanent one of (111) HfO2 films with Ce, Y or Zr: 2.1 times as large on 5 values (mark 20%); the changes are 46% off; 2 of 2 go the right way. This missed our marks. A remanent value counts only the part of a film that is polar and switches.", "The steepest slope of a uniform reversal's energy against its polarisation, on the route where it's least, against the coercive fields along c of (111) HfO2 films with Ce, Y or Zr: 7.7 times as large on 5 values (mark 50%). This missed our marks. Films switch by nuclei and moving walls.", "Barriers have no measured values. Other dopants weren't checked, nor the effects of vacancies or strain.", "VASP's r²SCAN+rVV10 differs by 4% on 22 barriers (of 74 meV per formula unit on average).", "In undoped crystals, on 24 barriers (of 106 meV per formula unit on average), the differences from the RPA are 5% for r²SCAN+rVV10, 7% for r²SCAN, 5% for PBEsol, 9% for LDA and 12% for HSE06.", "The free path is searched twice, the second time harder, and the lower sound one is kept. ", "Our DFT code warns that the Berry phases' mesh is coarse, but 2×2×4 k-points changed 15 polarisations by 0.3% at most.", "Another quasi-random arrangement of the dopants changed 48 uniform barriers by 11% on average, and 37 meV per formula unit at most."], "doubts": ["Some of these results are doubtful; see the notes after them."], "starting_state": {"r²SCAN+rVV10": {"a_b_c_A": [5.24, 5.129, 5.163], "volume_per_cation_site_A3": 34.69, "by_element": {"Y": {"coordination": 6.4, "bond_A": 2.277, "bader_charge_e": 2.24}, "Zr": {"coordination": 6.5, "bond_A": 2.143, "bader_charge_e": 2.68}, "O": {"coordination": 3.4, "bond_A": 2.161, "bader_charge_e": -1.36}}, "mean_anion_shifts_from_fluorite_A": {"tetragonal_along_a": 0.272, "polar_along_c": 0.178, "antipolar_along_c": 0.169}}, "gap_eV": {"r²SCAN+rVV10": 3.92, "HSE06": 5.03}}, "uniform_reversal": {"by the tetragonal structure": {"motion": "The threefold oxygens go back through their fluorite sites, and the same layers end polar.", "no_band_to_a_reversed_state": "In r²SCAN+rVV10 the reversed state relaxed to a structure nearer to the cubic phase. It ended 0.30 Å rms from the pure cubic phase, with 2 atoms over 0.7 Å from its sites, and 18% of the way to the polar phase.", "barrier_to_the_tetragonal_phase_meV_per_formula_unit": null, "r²SCAN+rVV10": {"tetragonal_minimum": "a distorted one, in which only 62% of the Hf and Zr that could have eight bonds keep them", "anions'_mean_travel_against_the_cations_A": 0.179, "effective_charge_of_an_anion_over_that_travel_e": -2.07, "images": {"charge_switched_uC_per_cm2": [0.0, 1.3, 6.5, 14.3, 23.5, 29.1, 32.6], "energy_meV_per_formula_unit": [0.0, -3.7, -2.7, -8.7, -26.5, -42.6, -51.8], "largest_force_left_eV_per_A": 0.04}}, "top": {"r²SCAN+rVV10": {"a_b_c_A": [5.24, 5.129, 5.163], "volume_per_cation_site_A3": 34.69, "by_element": {"Y": {"coordination": 6.4, "bond_A": 2.277, "bader_charge_e": 2.24}, "Zr": {"coordination": 6.5, "bond_A": 2.143, "bader_charge_e": 2.68}, "O": {"coordination": 3.4, "bond_A": 2.161, "bader_charge_e": -1.36}}, "mean_anion_shifts_from_fluorite_A": {"tetragonal_along_a": 0.272, "polar_along_c": 0.178, "antipolar_along_c": 0.169}}, "gap_eV": {"r²SCAN+rVV10": 3.92, "HSE06": 5.03}}}, "with the layers changing roles": {"motion": "The spacer layers turn polar as the polar ones turn into spacers. Halfway is the Pbcn structure, or the tetragonal one where the antipolar shift vanishes.", "no_band_to_a_reversed_state": "In r²SCAN+rVV10 the reversed state relaxed to a structure nearer to the tetragonal phase. It ended 0.26 Å rms from the pure tetragonal phase, with 1 atom over 0.7 Å from its sites, and 14% of the way to the antipolar phase."}, "across the cation planes": {"motion": "The threefold oxygens go on through a plane of cations, by the Pbcm structure. That moves charge the opposite way to the other two routes.", "no_band_to_a_reversed_state": "In r²SCAN+rVV10 the reversed state relaxed to a structure nearer to the cubic phase. It ended 0.37 Å rms from the pure cubic phase, with 6 atoms over 0.7 Å from its sites, and 15% of the way to the polar phase."}}, "notes_on_the_results": {"doubts": ["The cell that is listed as the polar phase is strongly distorted, and lies 37% of the way to the tetragonal phase. The other energies count from it.", "Of two searches for the stress-free polar phase, before any neutral vacancy was added, the less distorted cell was kept, which lay 37% of the way to another phase or variant. The other, at 41%, was 8 meV per formula unit lower in r²SCAN+rVV10.", "In LDA, the polar phase relaxed to a structure nearer to the tetragonal phase. It ended 0.22 Å rms from the pure tetragonal phase, with 1 atom over 0.7 Å from its sites, and 13% of the way to the polar phase.", "The structure found as the top of the route by the tetragonal structure lies no higher than an end of its path in r²SCAN+rVV10 (0.0 meV per formula unit) and HSE06 (0.0 meV per formula unit), so no barrier is given."]}, "run_times": ["tighter r²SCAN+rVV10 relaxations of the phases in our DFT code, 10 runs (93 atoms): 135 to 184 s each on 8 vCPUs (Intel Xeon).", "one route's r²SCAN+rVV10 relaxations and elastic bands in our DFT code, with starts and steps from PET-MAD, 3 runs (93 atoms): 510 to 1,300 s each on 8 vCPUs (AMD EPYC).", "r²SCAN+rVV10 single points in our DFT code, with a search for lower electronic states and Bader charges (93 atoms): 483 s on 16 vCPUs (AMD EPYC).", "the phases, bands and saddle relaxed again in r²SCAN, in our DFT code, with steps from PET-MAD (93 atoms): 219 s on 8 vCPUs (AMD EPYC).", "tighter r²SCAN relaxations of the phases in our DFT code (93 atoms): 169 s on 8 vCPUs (AMD EPYC).", "r²SCAN single points in our DFT code, with a search for lower electronic states (93 atoms): 188 s on 16 vCPUs (AMD EPYC).", "the phases, bands and saddle relaxed again in PBEsol, in our DFT code, with steps from PET-MAD (93 atoms): 183 s on 8 vCPUs (AMD EPYC).", "tighter PBEsol relaxations of the phases in our DFT code (93 atoms): 116 s on 8 vCPUs (AMD EPYC).", "PBEsol single points in our DFT code, with a search for lower electronic states (93 atoms): 53 s on 16 vCPUs (AMD EPYC).", "the phases, bands and saddle relaxed again in LDA, in our DFT code, with steps from PET-MAD (93 atoms): 588 s on 8 vCPUs (AMD EPYC).", "tighter LDA relaxations of the phases in our DFT code (93 atoms): 51 s on 8 vCPUs (AMD EPYC).", "LDA single points in our DFT code, with a search for lower electronic states (93 atoms): 24 s on 16 vCPUs (AMD EPYC).", "HSE06 single points in our DFT code, with a search for lower electronic states (93 atoms): 38 s on one H200.", "r²SCAN+rVV10 single points in our DFT code, with a search for lower electronic states and Berry phases (93 atoms): 203 s on 16 vCPUs (Intel Xeon)."]}